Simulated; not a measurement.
{"formula": "V3Mo3Si2", "space_group": "Pmm2", "property": "electric field gradients and quadrupole couplings", "method": {"name": "r²SCAN", "program": "our DFT code", "known_error": "In our tests on 74 crystals, 83 quadrupole couplings of various elements lay typically 10% from the measured ones, and within 25% four times in five, though small ones can be far off."}, "notes": ["The gradients are for atoms at rest. Vzz is the tensor's principal value of largest size. A coupling is the size of eQVzz/h, for the isotope's tabulated quadrupole moment Q (Stone, IAEA, INDC(NDS)-0833, 2021). A site's number counts its element's sites in the structure's order."], "caution": "Some of these results are doubtful; see the notes after them.", "values": {"sites": {"V1": {"Vzz_1e21_V_per_m2": -1.32, "asymmetry": 0.51, "Vzz_axis": "along a", "isotope": "51V", "quadrupole_coupling_size_MHz": 1.66, "highest_NQR_line_MHz": 0.346}, "V2": {"Vzz_1e21_V_per_m2": 1.83, "asymmetry": 0.61, "Vzz_axis": "towards a neighbouring V", "isotope": "51V", "quadrupole_coupling_size_MHz": 2.29, "highest_NQR_line_MHz": 0.472}, "Mo1": {"Vzz_1e21_V_per_m2": 11.0, "asymmetry": 0.26, "isotope": "95Mo", "quadrupole_coupling_size_MHz": 5.83, "highest_NQR_line_MHz": 1.73}, "Mo2": {"Vzz_1e21_V_per_m2": 7.45, "asymmetry": 0.11, "isotope": "95Mo", "quadrupole_coupling_size_MHz": 3.96, "highest_NQR_line_MHz": 1.19}, "Si1": {"Vzz_1e21_V_per_m2": -0.65, "asymmetry": 0.95}, "Si2": {"Vzz_1e21_V_per_m2": 0.74, "asymmetry": 0.02}}}, "structure": {"cell": {"a": 4.736, "b": 4.85, "c": 4.764}, "sites": [["V", "1a", 0, 0, 0], ["V", "2f", 0.2497, 0.5, 0.2497], ["Mo", "1a", 0, 0, 0.4977], ["Mo", "2h", 0.5, 0.2508, 0.7481], ["Si", "1b", 0, 0.5, 0.7559], ["Si", "1c", 0.5, 0, 0.2425]], "relaxed_in": "r²SCAN", "starting_structure": "a calculated one from the Open Quantum Materials Database"}, "ground_state": {"method": "r²SCAN", "program": "our DFT code", "energy_above_hull_meV_per_atom": 30, "magnetic_order": "none"}, "repeats": [{"of": "a calculation of field gradients", "report": ["Electric field gradients at V, by VASP in r²SCAN, for the crystal at rest. Vzz is the tensor's principal value of largest size, in 10²¹ V/m², and η its asymmetry. C_Q is the size of eQVzz/h, for ⁵¹V, which has spin 7/2 and Q = −52 mb. Every atom is held where it was in our DFT code's calculation of the field gradients.", "V1: Vzz = −1.12 along a and η = 0.08, so ⁵¹V has C_Q = 1.41 MHz and its highest NQR line at 0.302 MHz.", "V2: Vzz = +1.48 towards a neighbouring V and η = 0.77, so ⁵¹V has C_Q = 1.86 MHz and its highest NQR line at 0.373 MHz.", "Of these sites V2 counts, since its gradient is the largest.", "Vzz at other sites: Mo1 +10.8, Mo2 +6.94, Si1 −0.73, Si2 +0.82.", "In our tests in r²SCAN, gradients of over 10²¹ V/m² differed between the two codes by 2.5% in the median, and by 14% or more at one site in ten.", "The number of sites follows from the structure, which the repeat holds, so it isn't checked."]}], "notes_on_the_results": {"notes": ["By Löwdin's projections, V1's d orbitals hold 4.01 electrons, and dxy + dx²−y² − (dxz + dyz)/2 − dz² is −0.03, with z along the axis of Vzz; V2's d orbitals hold 4.01 electrons, and dxy + dx²−y² − (dxz + dyz)/2 − dz² is −0.10, with z along the axis of Vzz. These counts move charge from anions to cations, so they compare only between sites with like neighbours, and to about 0.03 electron. A positive imbalance makes Vzz more positive, but uneven p orbitals, which aren't counted, often outweigh it.", "At Mo1, Mo2, Si1 and Si2, a coarser mesh of k-points may change the gradient by up to a quarter, or by 0.04 × 10²¹ V/m² where it is small.", "Where the asymmetry is near 1, Vzz's sign and axis say little.", "The remaining notes are on the crystal's structure and ground state.", "The crystal lies 30 meV per atom above another structure of this formula, one from the Materials Project in space group R32."]}, "run_times": {"this_property": ["Our DFT code, r²SCAN single point with electric field gradients, 2 runs (8 atoms): 16 s (1,694 k-points) and 32 s (3,456 k-points) on 16 vCPUs (AMD EPYC).", "Our DFT code, r²SCAN single point (8 atoms, 810 k-points): 32 s on 4 vCPUs (AMD EPYC).", "Together these used 15 vCPU-minutes."]}}